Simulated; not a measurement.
{"formula": "Lu2Co(SO4)2(TeO3)2", "space_group": "P-1", "property": "band gap", "method": {"name": "HSE06, without phonons or spin–orbit coupling, but for the values that name the coupling", "program": "dft", "known_error": "In our tests on 44 magnetic insulators of 3d metals, HSE06 missed the measured gap, mostly an edge of absorption, by 0.7 eV on average, and was usually too wide."}, "notes": ["The least direct gap is taken within one spin.", "Excitations within a partly filled d shell can absorb light far below this gap.", "That is with the moments along c, and is only an estimate, since a magnet's band edges may be other states in the two methods.", "Coordinates of k are in the reciprocal axes of the conventional cell.", "The remaining notes are on the crystal's structure and ground state.", "r²SCAN+U can choose the wrong magnetic order, or give one to a crystal that really has none."], "caution": "The crystal's structure or ground state is in some doubt; see the notes after the results.", "structure": {"cell": {"a": 5.41, "b": 8.063, "c": 8.006, "alpha": 112.52, "beta": 107, "gamma": 96.84}, "sites": [["Lu", "2i", 0.3363, 0.2677, 0.4703], ["Co", "1a", 0, 0, 0], ["Te", "2i", 0.3684, 0.7317, 0.8492], ["S", "2i", 0.0865, 0.7853, 0.2765], ["O", "2i", 0.037, 0.2179, 0.9159], ["O", "2i", 0.052, 0.7984, 0.7609], ["O", "2i", 0.1227, 0.3115, 0.6833], ["O", "2i", 0.2075, 0.9775, 0.4299], ["O", "2i", 0.2997, 0.6856, 0.2745], ["O", "2i", 0.3697, 0.5707, 0.6063], ["O", "2i", 0.4014, 0.083, 0.166]], "relaxed_in": "r²SCAN+U (U = 2.3 eV on Co)", "starting_structure": "a calculated one from the Materials Project"}, "values": {"band_gap_eV": 4.6, "gap_type": "indirect", "valence_top_at": "zone-boundary point k = (0.5, 0.5, −0.5)", "conduction_bottom_at": "Γ", "least_direct_gap_eV": 4.74, "least_direct_gap_at": "Γ", "band_gap_with_spin_orbit_eV": 4.58, "sizes_of_the_largest_moments_within_atomic_spheres_μB": {"Co": 2.62}}, "ground_state": {"method": "r²SCAN+U", "program": "dft", "energy_above_hull_meV_per_atom": 0, "band_gap_eV": 3.59, "band_gap_with_spin_orbit_eV": 3.58, "magnetic_order": "ferromagnetic", "kind_of_order_is_decided_in_this_method": false}, "notes_on_the_results": {"notes": ["Both edges belong to the minority spin.", "The gap with spin–orbit coupling is HSE06's, less the 0.02 eV that the coupling takes from the gap in r²SCAN+U on this structure.", "The remaining notes are on the crystal's structure and ground state.", "The magnetic order is undecided, since the lowest states are too close to rank with confidence.", "The gap depends on the order: in r²SCAN+U and on the same k-points, another state, with opposed spins and no net moment, has a gap that is 0.11 eV wider."]}, "run_times": {"this_property": ["HSE06 single point with band energies (21 atoms, 24 k-points, bands at 5 k-points, spin-polarised): 1.8 min on 16 vCPUs (AMD EPYC)."]}}